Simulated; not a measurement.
{"formula": "ZrSiO4", "space_group": "I4_1/amd", "property": "the volume at which its energy is least, and the bulk modulus", "method": {"name": "AFQMC on the volume, starting from the crystal as relaxed in r²SCAN", "program": "Our DFT code; VASP 6.6.1", "by_quantity": ["bulk modulus: AFQMC, under hydrostatic pressure; in a supercell of 12 atoms, carried to the infinite crystal by the RPA", "volume: AFQMC; in a supercell of 12 atoms, carried to the infinite crystal by the RPA"], "in_general": "Auxiliary-field quantum Monte Carlo (AFQMC), without a constraint, in a supercell of up to 168 electrons, carried to the infinite crystal by Hartree–Fock and the random-phase approximation (RPA). It takes three volumes, without vibrations. For twelve simple crystals its volumes lay 0.9% above the measurements in Goldzak et al. (2022) on average, and r²SCAN's 1.2%. Its bulk moduli missed by 2% (at most 8%), and r²SCAN's by 3%. Our DFT code does the random walk, with harder atomic datasets than a ground state's, at their own cutoff. VASP gives Hartree–Fock and the RPA. Our own scripts choose the supercells, extrapolate in the basis and the k-mesh, and add the parts.", "caveats": ["Our DFT code calculated the energy by auxiliary-field quantum Monte Carlo (AFQMC) at 9.91, 10.95 and 12.10 Å³ per atom, in a supercell of 12 atoms at one k-point, with a basis made from PBEsol's orbitals. VASP carried it to the infinite crystal by the random-phase approximation (RPA) on Hartree–Fock orbitals. The cell's shape changes as it does under a slight pressure in r²SCAN. At each volume, r²SCAN relaxed the atoms.", "The errors are judged from the walk's noise, and from our tests on other crystals against measurements and in larger supercells."]}, "notes": ["Our DFT code calculated the energy by auxiliary-field quantum Monte Carlo (AFQMC) at 9.91, 10.95 and 12.10 Å³ per atom, in a supercell of 12 atoms at one k-point, with a basis made from PBEsol's orbitals. VASP carried it to the infinite crystal by the random-phase approximation (RPA) on Hartree–Fock orbitals. The cell's shape changes as it does under a slight pressure in r²SCAN. At each volume, r²SCAN relaxed the atoms.", "The errors are judged from the walk's noise, and from our tests on other crystals against measurements and in larger supercells. The curve's shape is r²SCAN's: the volume takes only its slope from AFQMC, and the bulk modulus its curvature too."], "structure": {"origin_choice": 2, "cell": {"a": 6.624, "c": 5.988}, "sites": [["Zr", "4a", 0, 0.75, 0.125], ["Si", "4b", 0, 0.25, 0.375], ["O", "16h", 0, 0.066, 0.1959]], "relaxed_in": "r²SCAN", "starting_structure": "a measured one from the Crystallography Open Database"}, "values": {"volume_by_AFQMC_in_Å³_per_atom": 10.85, "correction_by_AFQMC_to_the_volume_in_%": -0.9, "bulk_modulus_by_AFQMC_in_GPa": 232}, "notes_on_the_results": {"notes": ["Volume by AFQMC: 10.85 ± 0.12 Å³ per atom, with the atoms at rest, which is 0.9% smaller than r²SCAN's 10.95. The difference is no more than the error, so it doesn't settle which volume is the larger.", "Bulk modulus by AFQMC: 232 ± 16 GPa, at that volume. On the same path r²SCAN gives 220 GPa, at its own volume.", "From the smallest volume to the largest, AFQMC's energy changes by 10 meV per atom, and r²SCAN's by −16. Of AFQMC's, Hartree–Fock gives −5, the RPA's correlation 52 and the walk −37.", "Found in the same way, and set against r²SCAN's, the volume with Hartree–Fock alone is about the same, and with the RPA on Hartree–Fock orbitals it is about 2% smaller."], "on_the_method": {"uncertainty_of_the_calculation": {"bulk modulus": "16 GPa", "volume": "0.12 Å³ per atom"}}}, "run_times": {"this_calculation": ["Our DFT code, PBEsol ground state (12 atoms, 3×3×3 k-mesh): 2 s on 4 vCPUs (Intel Xeon).", "Our DFT code, r²SCAN relaxation in a fixed cell, 5 runs (12 atoms, 7×7×7 k-mesh): from 7 s (3 steps) to 51 s (5 steps) on 16 vCPUs (Intel Xeon), summing to 1.8 min.", "Our DFT code, free-projection AFQMC energy with its PBEsol orbitals, 3 runs (12 atoms, 1 k-point, 64 correlated electrons, 208 orbitals): from 5.5 min (statistical error of 0.7 meV per atom) to 9.6 min (statistical error of 0.6 meV per atom) on 32 vCPUs, summing to 23 min."]}}